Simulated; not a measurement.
{"step": "CCCC* → 2 C2*", "face": "Mo(321)", "about": "Part of a survey of atoms and small clusters of C, B, Si and P, some with N or O, which a precursor or co-reactant might leave in the thermal atomic layer deposition of Mo on itself. The slab was cut from the crystal at rev-vdW-DF2's lattice (a = 3.149 Å), and is 8.2 Å thick, with its lowest 45% of atoms held. It has narrow (110) terraces, between close-packed steps. In rev-vdW-DF2's tests of this slab with Cl, CO and an adatom, a finer k-mesh than the energies' moved an energy of adsorption by up to 0.02 eV (0.9%), a wider cell (where the site was the same) by 0.010 eV (0.5%), and more held layers by 0.007 eV (0.4%), where the percentages are of those energies' mean size.", "method": "Plane-wave PAW DFT in our DFT code. rev-vdW-DF2 made the structures and vibrations, from starts that learned potentials proposed, and r²SCAN+rVV10, optB88-vdW and RPBE are single points on those structures. optB88-vdW is close kin to rev-vdW-DF2, so their agreement shows little, and RPBE has no dispersion, so it binds large fragments too weakly. A star marks what is adsorbed. Each fragment is alone in its cell on a clean face, where a film that grows is crowded and rough. Energies are electronic, with no zero-point energy unless they say so. The slab is Mo66, with its lowest 30 atoms held, in a cell of 1.11 nm² by 22.5 Å, with a dipole correction. Its k-mesh is 2×2 shifted for structures and 3×3 for energies, which are extrapolated from a Gaussian smearing of 0.2 eV. Each energy had a search for lower electronic states. rev-vdW-DF2's also tested for a magnet, and the other methods have spin only where it found one. Wavenumbers are with the slab held still, so by the reduced mass the stretch of a bond to one of its atoms is too low, by up to about half where that atom is much the lighter. Reactants and products are each at their lowest found, and apart, from runs that aren't among those timed here. Atoms count as bonded within 1.22 times the sum of their covalent radii plus 0.1 Å, and hollows of different stacking aren't told apart.", "search": "The learned potential PET-MAD began 18 scans and 40 guesses with the bonds half made, and refined the lowest, which it also tried at 24 other places. Another learned potential climbed from 32 copies of the lowest tops. DFT tried 2 of the lowest paths, and a lower one may exist. Moves between sites and conformers are taken to be faster than the step. One calculator jumped between all these structures, which is the likely cause of any warning on its trajectory's energy.", "known_errors": ["Against 15 barriers of small molecules on Ru, Rh, Ir and NiAl, derived from measurements (three are those of functionals that match molecular beams, one of them RPBE), the mean absolute error was 0.41 eV (46% of the mean size) in rev-vdW-DF2, 0.50 (55%) in r²SCAN+rVV10, 0.35 (39%) in optB88-vdW and 0.16 (18%) in RPBE. On average rev-vdW-DF2 put the 7 from the gas 0.56 eV (77%) too low, the 5 splittings on the surface 0.29 eV (31%) too low and the 3 recombinations 0.28 eV (22%) too high. In rev-vdW-DF2, 29 differences between them of over 0.2 eV (0.87 on average) were 58% off, and 86% had the right sign. So rev-vdW-DF2 missed our pass mark (0.2 eV and 25%, with differences under 50% off and 85% right in sign). RPBE met it. Trends between faces are barely tested. No measured case had a halogen, a precursor or a large ligand, or was on Mo or a silicide.", "No measured case had B, Si, P, a bare cluster or a C–C scission, and the error in an energy of formation grows with each atom.", "A random 162 steps were searched again on PET-MAD alone, about three times as hard and from another seed. In rev-vdW-DF2 its top was over 0.1 eV lower (about 14% of a typical barrier) in 24, and that much higher in 11. Only 10 of the lower ones were converged saddles that lead to the products, and those were at most 0.5 eV lower.", "As a test of the program alone, VASP made r²SCAN+rVV10 single points on the same structures for 1099 steps of smaller fragments without spin. Its barriers differed from our DFT code's by a mean 0.004 eV (0.6% of their mean size), and by at most 0.03."], "outcome": "The top is a saddle that was converged on DFT's forces, with a negative curvature along its mode. DFT relaxations from its two sides gave the structures before and after it. Those could stop at 0.05 eV/Å, so either may be a shelf and no true minimum.", "top_above_the_reactants_eV": {"rev-vdW-DF2": 0.23, "r²SCAN+rVV10": 0.21, "optB88-vdW": 0.2, "RPBE": 0.19, "range": "0.04 eV, 19% of their mean size (0.03 eV without RPBE)"}, "reaction_energy_eV": {"rev-vdW-DF2": -1.0, "r²SCAN+rVV10": -1.17, "optB88-vdW": -1.1, "RPBE": -1.1, "range": "0.17 eV, 16% of their mean size (0.17 eV without RPBE)", "signs": "agree"}, "rates": {"about": "By transition-state theory, at kT/h over the highest in free energy of the top and the two sides, with no tunnelling, diffusion or count of equivalent paths. Where two fragments meet, a constant is per site, and is to be multiplied by both coverages. The adsorbate's atoms vibrate harmonically on a rigid slab, with imaginary modes and those under 50 cm⁻¹ raised to that, which understates the entropy of what is loosely bound.", "°C": [200, 300, 400], "forward": {"rev-vdW-DF2_zero_point_change_to_the_top_eV": -0.03, "rev-vdW-DF2_prefactor_over_the_top_at_300_°C_per_s": "5.7e+12", "log10_rate_constant_per_s": {"rev-vdW-DF2": [10.6, 11.0, 11.3], "r²SCAN+rVV10": [10.8, 11.2, 11.5], "optB88-vdW": [10.9, 11.3, 11.5], "RPBE": [11.0, 11.3, 11.6], "range": [0.4, 0.3, 0.3], "range_without_RPBE": [0.3, 0.3, 0.2]}}, "backward": {"rev-vdW-DF2_zero_point_change_to_the_top_eV": -0.01, "rev-vdW-DF2_prefactor_over_the_top_at_300_°C_per_s": "2.8e+12", "log10_rate_constant_per_s": {"rev-vdW-DF2": [-0.4, 1.8, 3.4], "r²SCAN+rVV10": [-2.1, 0.5, 2.3], "optB88-vdW": [-1.2, 1.2, 2.8], "RPBE": [-1.1, 1.3, 2.9], "range": [1.7, 1.3, 1.1], "range_without_RPBE": [1.7, 1.3, 1.1]}}}, "in_rev-vdW-DF2": {"apart": {"CCCC*": "C to 3 Mo (×2); C to 4 Mo (×2)", "C2*": "C to 4 Mo; C to 3 Mo"}, "along_the_path": {"before": {"eV_against_the_top_on_the_structures_mesh": -0.23, "parting_C2–C3_Å": 1.5, "bonded": "C to 4 Mo (×2); C to 3 Mo (×2)"}, "top": {"eV_against_the_top_on_the_structures_mesh": 0.0, "parting_C2–C3_Å": 1.88, "bonded": "C to 4 Mo (×2); C to 3 Mo (×2)"}, "after": {"eV_against_the_top_on_the_structures_mesh": -1.05, "parting_C2–C3_Å": 3.18, "bonded": "C to 4 Mo; C to 3 Mo (×3)"}}, "at_the_top": {"bonds_to_the_slab_Å": {"C1–Mo(s)": [2.15, 2.22, 2.26, 2.33], "C2–Mo(s)": [2.13, 2.24, 2.24], "C3–Mo(s)": [2.22, 2.35, 2.44, 2.49], "C4–Mo(s)": [2.09, 2.15, 2.19]}, "own_bonds_Å": {"C1–C2": 1.39, "C2–C3": 1.88, "C3–C4": 1.4}, "bader_charge_e": -2.69, "bader_charges_e": {"C1": -0.77, "C2": -0.62, "C3": -0.53, "C4": -0.78}, "work_function_eV": {"clean": 4.45, "with_it": 4.7}, "d_band_centre_of_the_bonded_atoms_when_clean_eV": -0.2, "largest_move_of_a_slab_atom_Å": 0.18, "wavenumbers_cm-1": "415i 282 354 369 407 416 436 491 519 544 1154 1224", "structure_Å": "C1 0.00 0.00 0.20; C2 -1.31 0.19 0.62; C3 -2.01 1.92 0.43; C4 -3.39 1.97 0.67; Mo(s) -1.25 0.64 -1.57; Mo(s) 0.80 -1.26 -1.45; Mo(s) 1.58 1.19 -0.64; Mo(s) -1.23 -1.96 -0.01; Mo(s) -3.34 -0.09 0.05; Mo(s) -3.29 2.52 -1.45; Mo(s) -0.46 3.09 -0.63; Mo(s) -5.41 1.82 0.11"}}, "run_times": ["a search for a fragment's poses with the learned potential PET-MAD (70 atoms): 436 s on 16 vCPUs (Intel Xeon).", "a search for a step's saddles with the learned potential PET-MAD (70 atoms): 430 s on 16 vCPUs (AMD EPYC).", "rev-vdW-DF2 search for a saddle and its ends in our DFT code, with the learned potential PET-MAD choosing the steps (70 atoms): 1,089 s on 16 vCPUs (Intel Xeon).", "rev-vdW-DF2 relaxation of a slab in our DFT code (66 atoms): 29 s on 16 vCPUs (AMD EPYC).", "rev-vdW-DF2 single point on a slab in our DFT code, with a search for lower electronic states, 3 runs (66 to 70 atoms): 15 to 344 s each on 16 vCPUs (AMD EPYC).", "r²SCAN+rVV10 single point on a slab in our DFT code, with a search for lower electronic states, 2 runs (66 to 70 atoms): 109 to 189 s each on 16 vCPUs (AMD EPYC, Intel Xeon).", "optB88-vdW single point on a slab in our DFT code, with a search for lower electronic states, 2 runs (66 to 70 atoms): 31 to 159 s each on 16 vCPUs (AMD EPYC, Intel Xeon).", "RPBE single point on a slab in our DFT code, with a search for lower electronic states, 2 runs (66 to 70 atoms): 29 to 141 s each on 16 vCPUs (AMD EPYC, Intel Xeon).", "searches for saddles and their ends with a learned potential, and not DFT (70 atoms): 30 s on one shared H100.", "rev-vdW-DF2 force constants of an adsorbate by finite differences in our DFT code (70 atoms): 363 s on 16 vCPUs (AMD EPYC)."]}